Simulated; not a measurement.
{"material": "amorphous SiO₂/largely crystalline HfO₂ with an oxide layer of 50% Sn and 50% Zr", "family": "dipole layers between amorphous silica and largely crystalline hafnia", "design": {"dopant": "Zr", "codopant": "Sn", "share": 50}, "added_cations_1e14_per_cm2": {"Sn": 3.63, "Zr": 3.63}, "method": "Learned potentials made this structure. NEP89 quenched the two films, and PET-MAD relaxed them, and then, with every mass set to 25 u, melted the middle of the stack at 5000 K, held it at 3200 K for 4.5 ps, cooled it to 1400 K in 9 ps and then to 100 K, and relaxed it. r²SCAN at 500 eV (PAW, Γ point, dipole correction) then relaxed it for up to 12 steps, towards 0.12 eV/Å. Atoms tagged 0 stayed where the potentials put them, and those tagged 2 moved as one body. The undoped stacks' and crystalline oxides' values were calculated beforehand in the DFT code, with the same PAW files. A threshold shift is the vacuum step of a blank, which is the same stack with a layer of HfO₂, less this stack's.", "check_against_measurements": "This method missed its check: for six elements, differences between mean shifts were 0.32 V off, where 0.25 was allowed and predicting no change gives 0.44. That supports a large change's direction, and not its size. The other quantities are unchecked. No measured shift was compared for Sn. No measured shift was compared for Zr.", "limits": "There is no silicon channel, gate metal or fixed charge, and the layer was put at the interface by hand. The potentials have no explicit long-range electrostatics. PET-MAD's energies favour large dipoles more than r²SCAN's do, so it probably exaggerates differences between layers. The slab's free faces can set its gap. The melt's height is fixed by an assumed volume for each oxide, which the added thickness mostly repeats.", "note": "This is one small glass. Its step scatters from glass to glass by 0.6 to 1.2 V, depending on the layer, so only the mean of many is a prediction. A state's shares are as the DFT code divides it among the atoms, and another division would give other shares.", "zero_of_the_shifts": "The blank only adds HfO₂ to HfO₂, which should shift nothing, yet its vacuum step lies 0.26 ± 0.05 V from that of the stack with no layer, for an unknown cause. So the zero of these shifts is unsure by about that much, and those from the blank were mostly more negative than the measured ones. This layer's mean shift is negative from the blank and positive from the stack with no layer, so the calculation doesn't show which way it moves a threshold.", "threshold_shift_of_all_cells_V": {"mean": -0.092, "standard_error": 0.066, "cells": 121, "mean_from_the_stack_with_no_layer": 0.193}, "r2SCAN": {"vacuum_step_hafnia_less_silica_eV": -1.978, "slab_gap_eV": 3.015, "highest_filled_state_shares": {"O": 0.95, "Si": 0.01, "Hf": 0.02, "Zr": 0.02, "Sn": 0.0}, "lowest_empty_state_shares": {"O": 0.57, "Si": 0.01, "Hf": 0.06, "Zr": 0.02, "Sn": 0.33}, "threshold_shift_V": 0.458, "largest_force_left_eV_per_angstrom": 0.077, "dopants": {"Sn": {"effective_coordination_number": 4.61, "oxygen_bond_angstrom": 2.0, "share_of_its_oxygens_on_Si": 0.12, "share_of_its_oxygens_on_Hf": 0.69}, "Zr": {"effective_coordination_number": 4.71, "oxygen_bond_angstrom": 2.041, "share_of_its_oxygens_on_Si": 0.19, "share_of_its_oxygens_on_Hf": 0.75}}, "Si_O_Si_bridges": 45, "oxygens_on_one_Si": 6, "O_O_bonds": 0}, "structure_from_the_learned_potentials": {"cell_angstrom": [10.5, 10.5, 29.0], "elements": "O Si O Si O O O Si O O Si Si O O Si Si O Si O Si O O O O O O Si O O Si Si O Si O O O O O O O O O Si O Si Si Si Si O O O O O O O O Si Si O O O O Si Si O O Si O O O O Si O O Hf O Hf O O O O O O O Hf Hf O Hf O O O O O O O O O O O Hf O Hf O O O Hf Hf O Hf O Hf O O O O Hf O O O O O Hf Hf Hf O Hf O Hf O O O O O Hf Hf O Hf Hf Hf O Hf O Hf O Zr Sn O O O Sn O O Sn O O Zr O O O O Zr O O O Sn Zr O O", "tags": "100110101110011100010110001110011100100000011001011110001000101100111110121121111111111222122111222222212111222122212121222111112221211222211122111111111111111111111111", "positions_angstrom": [[5.796, 1.794, 12.413], [8.084, 5.656, 6.435], [2.458, 1.23, 7.631], [0.97, 2.708, 13.227], [4.058, 6.187, 9.795], [4.621, 7.228, 5.34], [2.214, 3.127, 9.721], [8.967, 0.831, 7.019], [4.049, 7.574, 12.019], [6.283, 6.218, 12.328], [2.442, 1.877, 10.735], [7.81, 8.662, 6.637], [7.625, 8.585, 8.27], [0.108, 6.184, 14.605], [3.148, 6.567, 11.114], [6.682, 9.27, 9.459], [8.011, 5.58, 8.063], [2.859, 3.557, 5.602], [8.404, 7.239, 6.108], [6.967, 5.104, 11.408], [5.014, 1.647, 7.078], [0.224, 9.464, 14.375], [9.54, 4.187, 9.882], [6.356, 9.006, 6.005], [0.539, 3.223, 7.8], [4.599, 8.04, 7.803], [5.447, 2.466, 10.948], [7.936, 6.036, 10.437], [6.153, 8.531, 13.375], [5.016, 5.669, 5.754], [3.93, 6.607, 8.23], [7.47, 10.305, 10.442], [1.236, 7.402, 9.048], [2.561, 5.422, 12.066], [9.648, 1.973, 6.071], [4.716, 5.544, 7.332], [1.528, 0.723, 10.082], [10.43, 6.488, 8.787], [6.643, 5.344, 5.67], [5.637, 10.237, 8.593], [2.336, 6.854, 7.988], [2.965, 3.714, 7.214], [6.07, 1.26, 8.225], [8.978, 1.853, 11.06], [5.671, 7.708, 12.074], [10.417, 3.417, 6.281], [4.815, 8.59, 6.274], [9.723, 0.215, 14.158], [9.85, 0.458, 8.314], [9.968, 9.92, 10.746], [8.672, 10.465, 12.92], [2.168, 2.084, 12.305], [1.816, 7.3, 10.547], [3.967, 4.629, 5.007], [7.546, 1.38, 7.578], [0.984, 8.976, 8.879], [8.729, 0.27, 11.327], [3.644, 0.997, 6.489], [3.87, 9.921, 6.059], [9.304, 4.615, 6.05], [4.033, 1.695, 10.657], [1.226, 3.705, 5.298], [9.059, 5.635, 9.296], [9.278, 3.422, 11.294], [8.76, 9.914, 6.232], [3.258, 1.998, 5.242], [0.336, 10.314, 9.446], [3.598, 1.866, 15.112], [6.217, 2.149, 9.558], [8.035, 4.091, 12.106], [0.12, 1.507, 13.83], [2.073, 2.758, 8.166], [0.084, 3.6, 12.204], [3.314, 9.19, 22.171], [8.758, 3.956, 18.57], [8.53, 2.531, 20.296], [1.562, 8.076, 22.457], [3.69, 10.032, 19.146], [10.482, 7.918, 18.163], [6.662, 10.062, 19.556], [4.692, 4.607, 17.051], [6.761, 7.513, 18.432], [5.01, 2.28, 20.306], [6.26, 2.877, 15.654], [5.289, 9.014, 18.455], [3.452, 6.431, 19.975], [1.576, 7.869, 20.306], [10.312, 0.162, 23.559], [8.561, 4.26, 23.985], [5.06, 4.26, 23.993], [7.025, 9.708, 17.116], [8.564, 1.454, 23.934], [1.564, 9.514, 23.983], [5.049, 7.835, 20.308], [8.65, 5.296, 20.136], [2.414, 7.461, 15.17], [10.311, 9.19, 22.17], [8.561, 9.512, 23.985], [5.062, 6.703, 23.936], [3.313, 5.41, 23.561], [10.309, 1.413, 21.975], [3.314, 0.159, 23.562], [1.559, 6.704, 23.928], [10.295, 5.335, 18.232], [1.558, 1.456, 23.932], [10.335, 1.388, 19.814], [10.354, 6.585, 19.877], [1.599, 2.61, 20.345], [6.812, 0.16, 23.562], [3.314, 3.94, 22.171], [8.56, 2.824, 22.459], [7.762, 2.24, 17.954], [6.808, 3.941, 22.172], [3.314, 1.413, 21.979], [5.062, 9.511, 23.989], [1.555, 4.075, 18.327], [6.807, 6.664, 21.98], [3.287, 10.014, 13.583], [6.81, 9.192, 22.169], [8.701, 4.735, 16.43], [10.312, 6.662, 21.975], [8.561, 8.075, 22.459], [6.81, 5.409, 23.563], [8.482, 8.805, 18.339], [3.325, 7.499, 18.24], [6.728, 1.494, 19.624], [1.899, 9.971, 16.859], [7.183, 1.13, 16.34], [1.565, 4.262, 23.985], [3.313, 6.663, 21.978], [5.065, 1.454, 23.938], [6.04, 0.116, 14.968], [8.563, 6.701, 23.929], [3.202, 1.386, 19.817], [3.858, 6.438, 16.279], [10.313, 3.938, 22.17], [5.062, 8.073, 22.46], [1.564, 2.824, 22.458], [10.313, 5.41, 23.558], [6.027, 6.48, 15.588], [6.714, 6.174, 19.906], [10.471, 2.765, 18.31], [5.061, 2.823, 22.462], [6.81, 1.415, 21.978], [6.54, 8.484, 15.387], [4.674, 0.893, 13.778], [5.726, 4.079, 11.018], [8.719, 7.879, 20.21], [6.057, 8.261, 10.564], [1.863, 9.029, 18.59], [1.52, 3.666, 14.361], [8.844, 0.556, 15.463], [2.093, 9.395, 15.005], [6.935, 4.804, 18.328], [3.795, 5.382, 14.653], [9.962, 6.392, 16.346], [9.274, 0.014, 18.906], [1.723, 5.323, 19.878], [8.491, 7.782, 16.324], [2.944, 2.564, 18.126], [6.676, 4.773, 16.306], [1.404, 0.16, 19.692], [5.431, 1.276, 17.785], [4.96, 5.232, 20.007], [4.382, 2.65, 16.707], [1.992, 5.551, 13.974], [4.812, 8.474, 16.452], [2.079, 5.304, 16.889]]}, "structure_after_r2SCAN": {"cell_angstrom": [10.5, 10.5, 29.0], "elements": "O Si O Si O O O Si O O Si Si O O Si Si O Si O Si O O O O O O Si O O Si Si O Si O O O O O O O O O Si O Si Si Si Si O O O O O O O O Si Si O O O O Si Si O O Si O O O O Si O O Hf O Hf O O O O O O O Hf Hf O Hf O O O O O O O O O O O Hf O Hf O O O Hf Hf O Hf O Hf O O O O Hf O O O O O Hf Hf Hf O Hf O Hf O O O O O Hf Hf O Hf Hf Hf O Hf O Hf O Zr Sn O O O Sn O O Sn O O Zr O O O O Zr O O O Sn Zr O O", "tags": "100110101110011100010110001110011100100000011001011110001000101100111110121121111111111222122111222222212111222122212121222111112221211222211122111111111111111111111111", "positions_angstrom": [[5.935, 1.971, 12.304], [8.084, 5.656, 6.435], [2.458, 1.23, 7.631], [1.04, 2.802, 13.164], [4.064, 6.188, 9.789], [4.621, 7.228, 5.34], [2.234, 3.161, 9.705], [8.967, 0.831, 7.019], [4.039, 7.596, 11.999], [6.326, 6.313, 12.317], [2.497, 1.921, 10.711], [7.81, 8.662, 6.637], [7.625, 8.585, 8.27], [0.335, 6.464, 14.412], [3.158, 6.562, 11.099], [6.688, 9.277, 9.442], [8.011, 5.58, 8.063], [2.859, 3.557, 5.602], [8.404, 7.239, 6.108], [7.006, 5.206, 11.381], [5.014, 1.647, 7.078], [0.316, 9.496, 14.308], [9.5, 4.188, 9.854], [6.356, 9.006, 6.005], [0.539, 3.223, 7.8], [4.599, 8.04, 7.803], [5.497, 2.598, 10.86], [7.999, 6.131, 10.435], [6.156, 8.721, 13.218], [5.016, 5.669, 5.754], [3.93, 6.607, 8.23], [7.475, 10.292, 10.453], [1.238, 7.4, 9.048], [2.631, 5.394, 12.056], [9.648, 1.973, 6.071], [4.716, 5.544, 7.332], [1.562, 0.753, 10.092], [10.43, 6.488, 8.787], [6.643, 5.344, 5.67], [5.637, 10.237, 8.593], [2.336, 6.854, 7.988], [2.965, 3.714, 7.214], [6.07, 1.26, 8.225], [8.93, 1.885, 11.074], [5.657, 7.772, 12.016], [10.417, 3.417, 6.281], [4.815, 8.59, 6.274], [9.841, 0.271, 14.082], [9.85, 0.458, 8.314], [9.994, 9.973, 10.745], [8.722, 10.476, 12.918], [2.278, 2.242, 12.266], [1.81, 7.277, 10.549], [3.967, 4.629, 5.007], [7.546, 1.38, 7.578], [0.984, 8.976, 8.879], [8.733, 0.295, 11.317], [3.644, 0.997, 6.489], [3.87, 9.921, 6.059], [9.304, 4.615, 6.05], [4.096, 1.764, 10.628], [1.226, 3.705, 5.298], [9.067, 5.654, 9.282], [9.26, 3.452, 11.28], [8.76, 9.914, 6.232], [3.258, 1.998, 5.242], [0.364, 10.337, 9.437], [3.761, 2.113, 14.945], [6.25, 2.219, 9.496], [8.048, 4.175, 12.096], [0.286, 1.497, 13.681], [2.073, 2.758, 8.166], [0.086, 3.626, 12.158], [3.551, 9.59, 21.918], [8.974, 4.33, 18.331], [8.756, 2.93, 20.04], [1.798, 8.475, 22.204], [3.89, 10.389, 18.888], [10.689, 8.288, 17.916], [6.848, 10.458, 19.348], [4.918, 4.931, 16.928], [7.002, 7.896, 18.213], [5.227, 2.666, 20.054], [6.427, 3.194, 15.401], [5.516, 9.387, 18.23], [3.702, 6.778, 19.742], [1.8, 8.254, 20.063], [10.549, 0.562, 23.306], [8.798, 4.66, 23.732], [5.296, 4.659, 23.74], [7.184, 10.06, 16.926], [8.8, 1.854, 23.681], [1.801, 9.914, 23.73], [5.259, 8.217, 20.058], [8.899, 5.679, 19.906], [2.696, 7.67, 14.919], [10.548, 9.59, 21.917], [8.797, 9.912, 23.732], [5.298, 7.103, 23.683], [3.55, 5.81, 23.308], [10.546, 1.813, 21.722], [3.551, 0.559, 23.309], [1.796, 7.104, 23.675], [10.512, 5.706, 17.979], [1.794, 1.855, 23.679], [10.556, 1.764, 19.568], [10.584, 6.96, 19.626], [1.832, 2.986, 20.088], [7.049, 0.56, 23.309], [3.551, 4.34, 21.918], [8.797, 3.224, 22.206], [7.949, 2.633, 17.686], [7.045, 4.341, 21.919], [3.55, 1.813, 21.726], [5.299, 9.911, 23.736], [1.756, 4.421, 18.071], [7.043, 7.064, 21.727], [3.407, 10.24, 13.365], [7.046, 9.592, 21.916], [8.893, 5.09, 16.185], [10.548, 7.062, 21.722], [8.797, 8.475, 22.206], [7.047, 5.809, 23.31], [8.7, 9.197, 18.1], [3.516, 7.797, 17.99], [6.947, 1.878, 19.389], [2.12, 10.23, 16.584], [7.347, 1.456, 16.127], [1.801, 4.662, 23.732], [3.55, 7.063, 21.725], [5.302, 1.854, 23.685], [6.234, 0.401, 14.755], [8.8, 7.101, 23.676], [3.43, 1.755, 19.562], [4.111, 6.745, 16.063], [10.55, 4.338, 21.917], [5.298, 8.473, 22.207], [1.8, 3.224, 22.205], [10.55, 5.81, 23.305], [6.23, 6.783, 15.393], [6.966, 6.555, 19.672], [10.679, 3.127, 18.065], [5.298, 3.223, 22.209], [7.047, 1.815, 21.725], [6.74, 8.796, 15.172], [4.786, 1.097, 13.622], [5.775, 4.211, 10.908], [8.95, 8.267, 19.966], [6.02, 8.251, 10.489], [2.095, 9.373, 18.342], [1.518, 3.75, 14.341], [9.027, 0.733, 15.392], [2.233, 9.56, 14.762], [7.174, 5.2, 18.106], [4.037, 5.503, 14.537], [10.128, 6.764, 16.108], [9.439, 0.418, 18.697], [1.962, 5.7, 19.597], [8.67, 8.158, 16.069], [3.144, 2.909, 17.872], [6.875, 5.076, 16.082], [1.613, 0.539, 19.388], [5.625, 1.632, 17.556], [5.219, 5.605, 19.821], [4.57, 3.006, 16.459], [2.174, 5.598, 13.986], [5.036, 8.782, 16.249], [2.274, 5.58, 16.578]]}, "run_times": ["melt and quench of 2 cells with the learned potential PET-MAD, 64 runs (168 atoms): 2,034 to 7,077 s each on 4 vCPUs (AMD EPYC, Intel Xeon).", "r²SCAN relaxation, 127 runs (168 atoms): 129 to 1,223 s each on 16 vCPUs (AMD EPYC, Intel Xeon).", "HSE06 single point, 4 runs (168 atoms): 592 to 696 s each on 16 vCPUs (AMD EPYC, Intel Xeon)."]}